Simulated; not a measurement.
{"formula": "BaZn2P2", "space_group": "I4/mmm", "property": "dielectric response", "method": {"name": "r²SCAN perturbation theory, at 0 K", "program": "dft", "known_error": "In our tests against measurements, in r²SCAN, electronic permittivities of main-group and closed-shell compounds were typically 4% too high (65 crystals), and static ones from 20 to 40 were 16% off (20, mostly measured at room temperature)."}, "notes": ["The indices and the reflectance, at normal incidence, hold well below the gap and above the vibrations, and the polarisability is by Clausius and Mossotti's relation. A single permittivity is a mean over directions, and the single index and the reflectance follow from the mean electronic permittivity. The principal indices are listed lowest first, and the birefringence is their spread.", "Tensors have x along a and y in the plane of a and b, and a Born tensor is that of the atom at its site's listed position, with a row for each direction of the field.", "The listed frequencies are harmonic, at Γ and transverse, with each degenerate set given once. Stability away from Γ wasn't calculated.", "The remaining notes are on the crystal's structure and ground state.", "A real form can lie above another if it is made at high pressure or temperature. DFT can also misrank two forms, as r²SCAN puts rutile above anatase, and hcp Co above bcc."], "caution": "Some of these results are doubtful; see the notes after them.", "values": {"static_permittivity": 29.9, "electronic_permittivity": 10.7, "ionic_permittivity": 19.2, "refractive_index": 3.26, "principal_refractive_indices": [3.084, 3.351, 3.351], "birefringence": 0.267, "reflectance_below_the_gap": 0.282, "electronic_polarisability_Å3_per_formula_unit": 19.4, "static_permittivity_tensor": [[30.7, 0, 0], [0, 30.7, 0], [0, 0, 28.1]], "electronic_permittivity_tensor": [[11.2, 0, 0], [0, 11.2, 0], [0, 0, 9.51]], "born_charges_e": [{"site": "Ba", "mean": 3.54, "tensor": [[3.24, 0, 0], [0, 3.24, 0], [0, 0, 4.14]]}, {"site": "Zn", "mean": 1.68, "tensor": [[2.11, 0, 0], [0, 2.11, 0], [0, 0, 0.84]]}, {"site": "P", "mean": -3.45, "tensor": [[-3.73, 0, 0], [0, -3.73, 0], [0, 0, -2.91]]}], "infrared_active_frequencies_cm-1": [66, 92, 197, 271], "permittivity_that_each_adds": [4.72, 5.35, 8.29, 0.84], "other_optical_frequencies_cm-1": [122, 128, 238, 307], "highest_polar_longitudinal_frequency_cm-1": 311}, "structure": {"cell": {"a": 4.002, "c": 13.279}, "sites": [["Ba", "2a", 0, 0, 0], ["Zn", "4d", 0, 0.5, 0.25], ["P", "4e", 0, 0, 0.3586]], "relaxed_in": "r²SCAN", "starting_structure": "a measured one from the Crystallography Open Database"}, "ground_state": {"method": "r²SCAN", "program": "dft", "energy_above_hull_meV_per_atom": 25, "magnetic_order": "none"}, "notes_on_the_results": {"notes": ["The k-mesh may be coarse for the vibrations. It wasn't refined further, since a small error in their forces would change the static permittivity by under 4%.", "The least direct gap is only 0.62 eV in r²SCAN, whose gaps are usually too narrow, so the electronic permittivity and the figures that follow from it may be too large. In our tests r²SCAN's ε∞ was 7% above measurement in GaAs, but 29% in Cu₂O, whose band edge has d states.", "Of the 19.2 that the ions add to the mean permittivity, 8.29 comes from the vibration at 197 cm⁻¹ (kinetic energy 73% P and 26% Zn), 5.35 from that at 92 cm⁻¹ (58% Ba, 21% P and 21% Zn) and 4.72 from that at 66 cm⁻¹ (58% Ba and 34% Zn). The polar vibrations' mean frequency, weighted by what each adds and taken over inverse squares, is 100 cm⁻¹.", "The lowest optical vibration's kinetic energy is 58% Ba and 34% Zn, and the highest one's 100% P.", "With so narrow a gap the electronic permittivity can be far off.", "The structure's symmetry forbids piezoelectricity.", "The remaining notes are on the crystal's structure and ground state.", "The crystal lies 25 meV per atom above another structure of this formula, one built by analogy with a form of BaZn₂As₂, in space group Pnma.", "In r²SCAN, a gap as narrow as this crystal's is often half the real one, or less."]}, "run_times": {"this_property": ["r²SCAN DFPT Γ-point phonons, permittivity and Born charges with their ground state (5 atoms, 400 k-points, further k-points of its own for the field's response): 29 s on 16 vCPUs (AMD EPYC)."]}}